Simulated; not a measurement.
{"formula": "HgIn2Te4", "space_group": "I-42m", "property": "the electronic and static permittivities, Born charges and optical vibrations at Γ", "method": {"name": "the dielectric response, starting from the crystal as relaxed in HSE06+D3", "program": "our DFT code", "run_in": "HSE06+D3", "by_quantity": ["birefringence: HSE06+D3, of the electrons alone, at long wavelengths; in size", "refractive index: HSE06+D3, of the electrons alone, at long wavelengths"], "in_general": "Perturbation theory gives the electronic permittivity and, except in most magnets, the Born charges. Where it can't take the ground state's functional, another stands in. Harmonic vibrations give the ions' part. Against measurements, r²SCAN's electronic permittivity was typically 5% off (HSE06's 2%), at worst 31% high or 66% low, and the top frequency 3%. Across 120 crystals, r²SCAN's static permittivity was typically 4% off below 20, and 21% above. Our DFT code gives the electrons' response and force constants. A repeat uses VASP. Our own scripts take slopes where runs give only forces or Berry phases, impose symmetry and sum rules, find the modes, and apply Gonze and Lee's formulas.", "caveats": ["Our DFT code calculated the response to a field and the vibrations at Γ by perturbation theory in HSE06+D3, for the relaxed crystal. The force constants come from a coarser k-mesh than usual, and are corrected by the change that r²SCAN shows between the two. The field's k-mesh was a little too coarse. So the response is corrected by two thirds of the change that r²SCAN shows from that mesh to a converged one, since HSE06's electronic permittivity changed by about that share in our tests.", "Two orderings of Hg and In have been reported. This is the one in I-42m, and the one in I-4 is calculated apart."]}, "structure": {"cell": {"a": 6.116, "c": 12.419}, "sites": [["Hg", "2a", 0, 0, 0], ["In", "4d", 0, 0.5, 0.25], ["Te", "8i", 0.283, 0.283, 0.1113]], "relaxed_in": "HSE06+D3", "starting_structure": "a guess, made by ordering Hg and In as in a defect stannite, in the cell of an entry of the Crystallography Open Database"}, "values": {"electronic_permittivity": 9.49, "static_permittivity": 13.2, "refractive_index": 3.081, "birefringence": 0.024, "lowest_optical_vibration_at_Γ_in_cm⁻¹": 39, "highest_vibration_at_Γ_without_the_longitudinal_shift_in_cm⁻¹": 188, "highest_vibration_at_Γ_with_the_longitudinal_shift_in_cm⁻¹": 202}, "notes_on_the_results": {"notes": ["Our DFT code calculated the response to a field and the vibrations at Γ by perturbation theory in HSE06+D3, for the relaxed crystal. The force constants come from a coarser k-mesh than usual, and are corrected by the change that r²SCAN shows between the two. The field's k-mesh was a little too coarse. So the response is corrected by two thirds of the change that r²SCAN shows from that mesh to a converged one, since HSE06's electronic permittivity changed by about that share in our tests. Uncorrected, its mean is 9.29.", "Electronic permittivity ε∞, with the ions held: 9.54 in the plane of a and b and 9.40 along c, with a mean of 9.49. Well below the gap and above the vibrations, the mean gives a refractive index of 3.081, and the birefringence is 0.024, with the lower index for a field along c.", "Born charges in e, as means over directions: Hg +2.57, In +2.80, Te −2.04 (principal values −2.65, −2.37 and −1.10).", "Static permittivity, with the ions free and the cell held: 12.7 in the plane of a and b and 14.2 along c, with a mean of 13.2. Of the 3.72 that the ions add to the mean, 0.97 comes from the vibration at 127 cm⁻¹ (kinetic energy 56% Te and 37% Hg), 0.94 from that at 50 cm⁻¹ (64% Hg and 32% Te) and 0.66 from that at 166 cm⁻¹ (52% Te and 48% In). The polar vibrations' mean frequency, weighted by what each adds and taken over inverse squares, is 85 cm⁻¹.", "Optical vibrations at Γ, without the longitudinal shift, in cm⁻¹: 39* (×2), 50*, 58, 65* (×2), 107, 127*, 127* (×2), 137, 138, 166* (×2), 168* (×2), 186, 188*. Those marked * are infrared-active. The lowest one's kinetic energy is 38% Hg, 38% Te and 25% In, and the highest one's 72% In and 27% Te. With the field that a long polar wave brings, the highest frequency in any direction is 202 cm⁻¹."]}, "run_times": {"this_calculation": ["Our DFT code, HSE06+D3 DFPT Γ-point phonons with their ground state (7 atoms, 32 k-points): 9.8 min on 16 vCPUs (Intel Xeon).", "Our DFT code, r²SCAN DFPT Γ-point phonons with their ground state (7 atoms, 32 k-points): 1.9 min on 4 vCPUs (AMD EPYC).", "Our DFT code, r²SCAN DFPT Γ-point phonons with their ground state (7 atoms, 5×5×5 k-mesh): 1.7 min on 16 vCPUs (AMD EPYC).", "Our DFT code, HSE06 single point (7 atoms, 32 k-points): 22 s on 16 vCPUs (AMD EPYC).", "Our DFT code, HSE06 DFPT permittivity and Born charges with their ground state (7 atoms, 32 k-points): 5.7 min on 16 vCPUs (AMD EPYC).", "Our DFT code, HSE06 DFPT permittivity and Born charges with their ground state (7 atoms, 147 k-points): 47 min on 32 vCPUs (AMD EPYC).", "Our DFT code, r²SCAN DFPT permittivity and Born charges with their ground state (7 atoms, 32 k-points): 71 s on 4 vCPUs (AMD EPYC).", "Our DFT code, r²SCAN DFPT permittivity and Born charges with their ground state, 2 runs (7 atoms): 2.0 min (147 k-points) and 2.7 min (5×5×5 k-mesh, 10×10×10 non-uniform k-mesh for the field's response in a reduced basis) on 16 vCPUs.", "Together these used 31 vCPU-hours."]}}